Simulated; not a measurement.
{"material": "amorphous SiO₂/largely crystalline HfO₂ with an oxide layer of 50% Ca and 50% Na", "family": "dipole layers between amorphous silica and largely crystalline hafnia", "design": {"dopant": "Na", "codopant": "Ca", "share": 50}, "added_cations_1e14_per_cm2": {"Ca": 3.63, "Na": 3.63}, "method": "Learned potentials made this structure. NEP89 quenched the two films, and PET-MAD relaxed them, and then, with every mass set to 25 u, melted the middle of the stack at 5000 K, held it at 3200 K for 4.5 ps, cooled it to 1400 K in 9 ps and then to 100 K, and relaxed it. r²SCAN at 500 eV (PAW, Γ point, dipole correction) then relaxed it for up to 12 steps, towards 0.12 eV/Å. Atoms tagged 0 stayed where the potentials put them, and those tagged 2 moved as one body. The undoped stacks' and crystalline oxides' values were calculated beforehand in the DFT code, with the same PAW files. A threshold shift is the vacuum step of a blank, which is the same stack with a layer of HfO₂, less this stack's.", "check_against_measurements": "This method missed its check: for six elements, differences between mean shifts were 0.32 V off, where 0.25 was allowed and predicting no change gives 0.44. That supports a large change's direction, and not its size. The other quantities are unchecked. No measured shift was compared for Ca. No measured shift was compared for Na.", "limits": "There is no silicon channel, gate metal or fixed charge, and the layer was put at the interface by hand. The potentials have no explicit long-range electrostatics. PET-MAD's energies favour large dipoles more than r²SCAN's do, so it probably exaggerates differences between layers. The slab's free faces can set its gap. The melt's height is fixed by an assumed volume for each oxide, which the added thickness mostly repeats.", "note": "This is one small glass. Its step scatters from glass to glass by 0.6 to 1.2 V, depending on the layer, so only the mean of many is a prediction. A state's shares are as the DFT code divides it among the atoms, and another division would give other shares.", "zero_of_the_shifts": "The blank only adds HfO₂ to HfO₂, which should shift nothing, yet its vacuum step lies 0.26 ± 0.05 V from that of the stack with no layer, for an unknown cause. So the zero of these shifts is unsure by about that much, and those from the blank were mostly more negative than the measured ones.", "threshold_shift_of_all_cells_V": {"mean": -1.185, "standard_error": 0.087, "cells": 128, "mean_from_the_stack_with_no_layer": -0.92}, "r2SCAN": {"vacuum_step_hafnia_less_silica_eV": 0.61, "slab_gap_eV": 3.497, "highest_filled_state_shares": {"O": 0.95, "Si": 0.0, "Hf": 0.05, "Na": 0.0, "Ca": 0.01}, "lowest_empty_state_shares": {"O": 0.68, "Si": 0.24, "Hf": 0.0, "Na": 0.06, "Ca": 0.01}, "threshold_shift_V": -1.526, "largest_force_left_eV_per_angstrom": 0.077, "dopants": {"Ca": {"effective_coordination_number": 4.6, "oxygen_bond_angstrom": 2.322, "share_of_its_oxygens_on_Si": 0.69, "share_of_its_oxygens_on_Hf": 0.44}, "Na": {"effective_coordination_number": 3.23, "oxygen_bond_angstrom": 2.319, "share_of_its_oxygens_on_Si": 0.62, "share_of_its_oxygens_on_Hf": 0.38}}, "Si_O_Si_bridges": 43, "oxygens_on_one_Si": 10, "O_O_bonds": 0}, "structure_from_the_learned_potentials": {"cell_angstrom": [10.5, 10.5, 29.0], "elements": "O O O O O O O O O O Si O O Si O Si O Si Si Si O O Si O Si Si O O O O O O O O O Si Si Si Si O O O O Si Si Si Si O O O O O O Si O Si Si Si O Si Si O O O Si O O O O O O O O O Hf O O Hf O O O O Hf Hf O Hf Hf O O O O O O O Hf Hf Hf O O O Hf O O O O Hf O O O O O Hf Hf O O O O Hf O O O Hf Hf O O Hf Hf O O O Hf O Hf O O Hf Hf O Hf O Hf O O O Na Ca Na O O O O Ca Ca O Ca O Na Na", "tags": "11111101011001100110110011000111111010000000110010101101010001010100000021221212222211112112111112211221111222121222221121212211222221111121221111111111111111", "positions_angstrom": [[9.69, 4.787, 13.374], [2.914, 6.514, 12.948], [8.487, 9.53, 10.31], [0.337, 10.478, 11.108], [8.585, 2.431, 12.379], [10.019, 2.418, 14.432], [4.453, 9.65, 7.043], [0.542, 6.901, 14.019], [8.537, 1.467, 6.594], [8.645, 6.932, 10.954], [3.346, 5.368, 11.872], [7.376, 3.233, 5.282], [0.946, 4.693, 7.283], [1.604, 10.207, 12.195], [5.639, 0.286, 10.916], [6.876, 3.673, 9.205], [5.668, 2.308, 6.806], [4.585, 0.259, 12.19], [1.026, 3.787, 10.617], [7.638, 4.477, 6.322], [7.47, 4.709, 10.28], [6.997, 2.11, 9.631], [7.037, 1.801, 6.067], [3.736, 7.984, 9.102], [1.96, 7.628, 13.682], [9.906, 10.124, 9.821], [4.227, 7.091, 6.695], [0.634, 2.072, 6.875], [2.06, 8.692, 7.177], [9.764, 5.63, 15.971], [3.847, 4.101, 12.616], [4.394, 6.204, 10.926], [4.548, 1.519, 13.163], [0.83, 2.962, 12.048], [0.887, 1.654, 16.862], [10.15, 5.696, 7.307], [0.099, 5.465, 14.58], [1.544, 3.213, 7.613], [5.978, 0.838, 9.454], [6.539, 0.26, 5.69], [0.088, 8.867, 9.009], [5.784, 6.479, 8.672], [7.687, 3.846, 7.82], [4.573, 2.698, 7.932], [6.573, 9.318, 13.765], [5.032, 7.214, 9.879], [0.469, 8.68, 7.427], [9.09, 5.178, 6.182], [6.221, 8.08, 10.563], [5.279, 3.87, 8.847], [5.123, 9.444, 12.986], [10.352, 9.984, 6.651], [2.078, 5.037, 10.818], [7.742, 8.304, 11.104], [9.738, 0.863, 8.782], [9.827, 3.204, 12.995], [5.798, 6.813, 7.065], [8.885, 5.491, 10.246], [4.536, 1.378, 8.888], [9.944, 0.983, 7.181], [3.575, 8.362, 7.513], [7.746, 8.836, 12.617], [6.461, 5.6, 6.236], [1.54, 8.58, 12.376], [6.073, 9.755, 6.906], [3.064, 0.032, 11.559], [9.519, 5.755, 8.8], [6.605, 8.215, 6.754], [3.15, 3.108, 7.272], [6.627, 10.364, 8.322], [1.504, 2.949, 9.2], [10.481, 7.232, 6.91], [4.7, 1.177, 21.901], [4.743, 1.198, 18.849], [1.197, 7.898, 23.291], [1.195, 9.152, 21.708], [7.191, 0.24, 14.225], [6.446, 5.313, 22.19], [2.913, 10.22, 20.142], [1.2, 6.426, 21.903], [6.446, 3.939, 23.661], [8.194, 9.154, 21.708], [9.947, 5.315, 22.191], [4.699, 2.646, 23.292], [8.331, 10.431, 18.093], [1.516, 8.824, 19.543], [8.487, 3.571, 19.483], [10.221, 2.435, 19.725], [8.197, 6.429, 21.9], [6.141, 7.946, 19.493], [5.63, 9.814, 17.55], [1.2, 3.901, 21.711], [2.684, 2.549, 19.688], [6.765, 2.589, 19.37], [4.616, 2.995, 19.723], [9.83, 6.1, 18.032], [6.26, 4.414, 16.922], [2.949, 1.499, 23.718], [2.947, 3.94, 23.669], [2.597, 8.271, 14.956], [10.414, 3.192, 16.326], [9.942, 1.5, 23.718], [2.949, 6.75, 23.718], [6.571, 10.406, 20.104], [8.048, 4.834, 17.94], [8.038, 9.047, 19.622], [8.621, 7.664, 18.292], [6.446, 9.19, 23.666], [8.198, 1.182, 21.892], [4.697, 6.429, 21.899], [0.688, 4.393, 17.803], [9.945, 0.064, 22.191], [4.858, 6.281, 19.23], [6.446, 6.748, 23.718], [9.947, 6.75, 23.717], [4.703, 9.153, 21.706], [4.694, 3.901, 21.71], [2.947, 0.064, 22.191], [3.008, 5.245, 20.065], [6.208, 2.381, 16.461], [1.196, 1.177, 21.908], [4.736, 9.609, 19.406], [4.699, 7.898, 23.29], [8.94, 2.419, 17.545], [2.947, 9.191, 23.66], [8.197, 2.648, 23.287], [10.182, 0.846, 18.394], [9.965, 9.976, 20.053], [8.197, 3.906, 21.705], [6.452, 1.497, 23.715], [8.196, 7.898, 23.292], [9.946, 3.942, 23.662], [6.449, 0.061, 22.19], [6.237, 4.634, 15.038], [1.06, 9.889, 17.999], [1.396, 3.946, 19.634], [6.56, 1.094, 17.898], [4.628, 4.196, 18.19], [1.197, 2.65, 23.295], [6.255, 5.176, 20.138], [2.948, 5.312, 22.195], [9.942, 9.191, 23.663], [9.878, 5.144, 19.982], [0.891, 7.151, 18.59], [1.916, 10.262, 15.882], [9.216, 0.432, 13.293], [2.668, 7.186, 16.943], [6.462, 8.126, 14.781], [5.402, 6.343, 17.297], [3.469, 7.966, 19.034], [10.046, 4.468, 10.704], [6.781, 8.031, 16.894], [2.564, 2.632, 13.677], [1.243, 4.358, 14.946], [6.416, 2.521, 14.083], [1.254, 0.473, 13.535], [1.62, 7.448, 10.371], [5.079, 6.428, 14.35]]}, "structure_after_r2SCAN": {"cell_angstrom": [10.5, 10.5, 29.0], "elements": "O O O O O O O O O O Si O O Si O Si O Si Si Si O O Si O Si Si O O O O O O O O O Si Si Si Si O O O O Si Si Si Si O O O O O O Si O Si Si Si O Si Si O O O Si O O O O O O O O O Hf O O Hf O O O O Hf Hf O Hf Hf O O O O O O O Hf Hf Hf O O O Hf O O O O Hf O O O O O Hf Hf O O O O Hf O O O Hf Hf O O Hf Hf O O O Hf O Hf O O Hf Hf O Hf O Hf O O O Na Ca Na O O O O Ca Ca O Ca O Na Na", "tags": "11111101011001100110110011000111111010000000110010101101010001010100000021221212222211112112111112211221111222121222221121212211222221111121221111111111111111", "positions_angstrom": [[9.648, 4.437, 13.318], [3.091, 6.274, 12.978], [8.486, 9.496, 10.281], [0.405, 10.321, 11.103], [8.642, 2.02, 12.274], [10.008, 2.077, 14.342], [4.453, 9.65, 7.043], [0.633, 6.491, 13.784], [8.537, 1.467, 6.594], [8.696, 6.894, 10.927], [3.371, 5.212, 11.783], [7.376, 3.233, 5.282], [0.946, 4.693, 7.283], [1.69, 9.974, 12.163], [5.681, 0.208, 10.889], [6.876, 3.673, 9.205], [5.668, 2.308, 6.806], [4.651, 0.055, 12.171], [0.997, 3.712, 10.618], [7.638, 4.477, 6.322], [7.462, 4.707, 10.277], [6.992, 2.11, 9.626], [7.037, 1.801, 6.067], [3.736, 7.984, 9.102], [2.017, 7.333, 13.624], [9.912, 10.111, 9.834], [4.227, 7.091, 6.695], [0.634, 2.072, 6.875], [2.06, 8.692, 7.177], [9.949, 5.322, 15.871], [3.865, 3.844, 12.332], [4.354, 6.117, 10.831], [4.601, 1.286, 13.171], [0.813, 2.766, 11.954], [1.064, 1.178, 16.639], [10.15, 5.696, 7.307], [0.173, 5.092, 14.447], [1.544, 3.213, 7.613], [5.978, 0.838, 9.454], [6.539, 0.26, 5.69], [0.088, 8.867, 9.009], [5.784, 6.479, 8.672], [7.687, 3.846, 7.82], [4.573, 2.698, 7.932], [6.635, 9.019, 13.765], [5.019, 7.191, 9.88], [0.469, 8.68, 7.427], [9.09, 5.178, 6.182], [6.234, 8.014, 10.57], [5.279, 3.87, 8.847], [5.219, 9.246, 12.946], [10.352, 9.984, 6.651], [1.999, 4.999, 10.835], [7.77, 8.246, 11.065], [9.738, 0.863, 8.782], [9.822, 2.868, 12.913], [5.798, 6.813, 7.065], [8.899, 5.445, 10.244], [4.536, 1.378, 8.888], [9.944, 0.983, 7.181], [3.575, 8.362, 7.513], [7.828, 8.711, 12.588], [6.461, 5.6, 6.236], [1.612, 8.342, 12.338], [6.073, 9.755, 6.906], [3.149, -0.212, 11.51], [9.519, 5.755, 8.8], [6.605, 8.215, 6.754], [3.15, 3.108, 7.272], [6.627, 10.364, 8.322], [1.504, 2.949, 9.2], [10.481, 7.232, 6.91], [5.008, 0.565, 21.722], [5.041, 0.625, 18.636], [1.506, 7.286, 23.111], [1.503, 8.54, 21.528], [7.289, -0.132, 14.365], [6.755, 4.701, 22.011], [3.23, 9.656, 19.962], [1.508, 5.814, 21.723], [6.754, 3.326, 23.481], [8.502, 8.542, 21.528], [10.255, 4.703, 22.011], [5.008, 2.034, 23.113], [8.632, 9.828, 17.893], [1.809, 8.313, 19.381], [8.739, 3.009, 19.35], [10.499, 1.88, 19.535], [8.505, 5.817, 21.721], [6.429, 7.382, 19.334], [5.947, 9.245, 17.357], [1.509, 3.288, 21.531], [2.962, 1.958, 19.47], [7.042, 2.003, 19.215], [4.897, 2.408, 19.537], [10.122, 5.585, 17.935], [6.546, 3.897, 16.806], [3.257, 0.886, 23.539], [3.255, 3.327, 23.489], [2.57, 7.97, 14.934], [10.544, 2.712, 16.233], [10.251, 0.888, 23.538], [3.258, 6.138, 23.539], [6.875, 9.843, 19.911], [8.381, 4.242, 17.76], [8.322, 8.479, 19.457], [8.87, 7.089, 18.152], [6.755, 8.578, 23.486], [8.506, 0.57, 21.712], [5.006, 5.816, 21.72], [0.959, 3.876, 17.619], [10.253, -0.548, 22.012], [5.136, 5.722, 19.089], [6.754, 6.135, 23.538], [10.256, 6.138, 23.537], [5.012, 8.541, 21.526], [5.003, 3.289, 21.53], [3.255, -0.548, 22.011], [3.306, 4.643, 19.888], [6.48, 1.891, 16.34], [1.505, 0.564, 21.728], [5.042, 9.042, 19.212], [5.007, 7.286, 23.111], [9.137, 1.818, 17.409], [3.256, 8.579, 23.48], [8.506, 2.036, 23.107], [10.447, 0.28, 18.216], [10.27, 9.411, 19.867], [8.506, 3.294, 21.525], [6.76, 0.885, 23.536], [8.505, 7.286, 23.112], [10.254, 3.329, 23.482], [6.758, -0.551, 22.01], [6.473, 4.154, 14.922], [1.38, 9.397, 17.832], [1.684, 3.352, 19.456], [6.873, 0.534, 17.707], [4.9, 3.63, 18.019], [1.506, 2.037, 23.115], [6.573, 4.582, 19.935], [3.256, 4.699, 22.016], [10.251, 8.579, 23.483], [10.175, 4.57, 19.823], [1.18, 6.643, 18.443], [2.317, 9.972, 15.836], [9.32, 0.083, 13.385], [2.875, 6.746, 16.803], [6.523, 7.706, 14.62], [5.692, 5.802, 17.158], [3.764, 7.401, 18.853], [10.009, 4.364, 10.665], [7.076, 7.465, 16.71], [2.626, 2.401, 13.537], [1.319, 3.968, 14.733], [6.584, 2.1, 14.037], [1.383, 0.257, 13.495], [1.553, 7.301, 10.316], [5.298, 5.902, 14.242]]}, "run_times": ["melt and quench of 2 cells with the learned potential PET-MAD, 64 runs (158 atoms): 2,185 to 5,118 s each on 4 vCPUs (AMD EPYC, Intel Xeon).", "r²SCAN relaxation, 128 runs (158 atoms): 114 to 1,376 s each on 16 vCPUs (AMD EPYC, Intel Xeon).", "HSE06 single point, 4 runs (158 atoms): 381 to 628 s each on 16 vCPUs (AMD EPYC)."]}